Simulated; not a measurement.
{"reaction": "[Zn(NH₃)₄]²⁺ + NH₃ ⇌ [Zn(NH₃)₅]²⁺", "what": "Binding of NH₃, to give Zn(II) with 5 × ammonia, at a net charge of +2", "ligand": {"name": "ammonia", "as_a_neutral_molecule": "NH₃", "SMILES_without_its_movable_protons,_and_with_its_donors_numbered": "[NH3:1]"}, "about": "An equilibrium in water at 25 °C and infinite dilution, of the sort that decides what wet etches, cleans and polishes dissolve and keep in solution. A complex here has one central atom, and is given in its lowest form found, with whatever number of bound waters that has. Ions and ligands are crossed to fill series, so many of these species would really precipitate, polymerise or react further, or form too slowly to be seen, and none of that is considered.", "series": ["Binding of NH₃, to give M(II) with 5 × ammonia, at a net charge of +2", "Binding of L, with a charge of 0, to give Zn(II) with 5 × L, at a net charge of +2", "Binding of NH₃, to give Zn(II) with n × ammonia, at a net charge of +2"], "method": {"solvent": "There are two models of the water, both inside a continuum. The fuller one gives each solute 12 explicit outer waters, beyond any that are bound to its centre. The other has no outer waters. The continuum has no hydrogen bonds, and hydrates small or highly charged ions too weakly, so without outer waters a reaction that neutralises charge is often too favourable by many powers of ten.", "structures": "The learned potential OrbMol-v2, with a cheap continuum and corrections from DFT, searched the number of bound waters, the donors, the protons' places, the shape and the conformation. The lowest forms were then relaxed in B3LYP-D4 by PySCF, in C-PCM water with SMD's radii, with def2-SVP on H to F, def2-TZVP on heavier atoms (less the main groups' f functions), and diffuse functions on N, chalcogens and halogens. They were ranked by their free energy in ωB97M-V, the main method, less 8 kJ/mol for each bound water, which is our estimate of its gain from outer waters. The lowest was given outer waters, as were any close second and any likely form with one or two more bound waters, which may last only among outer ones. The lowest of those was then taken, by that method and the potential's vibrations, or by DFT's own where those were in doubt. It's used in every method. The model with no outer waters uses the form from which that cluster was begun, which needn't be its own lowest. Except under its clusters, a species is described below as it is with no outer waters.", "outer_waters": "The learned potential searched about 250 arrangements of the outer waters on that form, and B3LYP-D4 relaxed the whole of the likeliest cluster in which the solute keeps its protons and ligands. Its vibrations are from one-sided differences of DFT's forces, less the potential's estimate of their anharmonic error. A solute X has the chemical potential of X(H₂O)₁₂, less that of (H₂O)₁₂ at a twelfth of the liquid's concentration. One minimum so stands for the liquid's many arrangements. Bound waters may come off as it relaxes, which leaves more than 12 outer ones, and those further ones are subtracted at water's own chemical potential. The solute's conformation isn't searched again among the waters, so it may keep an inner hydrogen bond that they would really open. A free ligand, or an ion with only water's ligands, usually has the mean of two or three independent searches. Any CCSD(T) value with outer waters is ωB97M-V's, plus what CCSD(T) changes in the reaction without them, in which each proton is for this counted as H₃O⁺ less H₂O. There is none if a species has another form among the waters.", "free_energies": "All methods share the terms for nuclear motion: a rigid rotor with B3LYP-D4's unscaled harmonic vibrations, from differences of its forces, with Grimme's free-rotor entropy for modes under about 100 cm⁻¹. Small imaginary wavenumbers, which waters' nearly free turns often give, count as real. The terms include the spin's multiplicity and the symmetry number, which for a complex and its clusters is that of its donors on the nearest ideal polyhedron, halved if it's chiral and its ligand isn't. A linear complex has the whole molecule's, if that is larger. Other forms, conformers and orbital degeneracy aren't counted. Solutes are at 1 mol/L, and water is the pure liquid.", "energies": "Final energies are single points by PySCF, in the def2-TZVPD basis with density fitting, in SMD's continuum of water at 25 °C, with SMD18's radii for Br and I and at least 2 Å for each metal. Elements past Kr have def2's scalar-relativistic core potentials, and there is no other relativity, no spin–orbit coupling and no counterpoise correction. The second continuum is C-PCM, with 1.2 times the van der Waals radii (1.32 Å for H, and at least 2.4 Å for metals) and no surface tensions. The values in a vacuum are on the same structures. There most ions with two or more negative charges don't bind their last electrons, which only the basis holds in. CCSD(T) is a composite estimate of its basis limit in a vacuum, with ωB97M-V's solvation energy added: Hartree–Fock in quadruple zeta, MP2's correlation extrapolated from triple and quadruple zeta (both by PySCF), and Psi4's DLPNO-CCSD(T) less its local MP2 in triple zeta, with its normal cut-offs, but for a tight one on pairs and looser ones on triples. The bases are jun-cc-pV(n+d)Z for H, B to F and Al to Cl, cc-pwCVnZ for the d block, and aug-cc-pwCVnZ less its highest diffuse shell for the heavier p block, with core potentials from Cu on. The d block's outer cores and the heavier p block's d shells are correlated, and other cores are frozen. On 14 small reactions of ours, the local approximation was 0.014 eV (0.6% of their mean size) from canonical CCSD(T) on average, and at most 0.04 eV (3%), and bound every complex a little too weakly.", "water": "With outer waters, a water molecule's chemical potential is the step from (H₂O)₁₂ to (H₂O)₁₃, by the means of about 16 searches of each. Without them, it's that of one molecule in the continuum, at 55.34 mol/L.", "properties": "Charges, spins and Wiberg's bond orders are of ωB97M-V's orbitals in SMD, in intrinsic atomic orbitals that are built on the free atoms' Hartree–Fock orbitals. The frontier levels are that calculation's too, where the lowest empty one is often a diffuse state, and the dipole is about the centre of mass.", "tests": "Of 464 species that were searched again with twice the starts, 13 came out over 14 kJ/mol lower with outer waters, which is 2.5 powers of ten in a constant, and 13 as much higher. The largest fall was 25 kJ/mol. Of 925 searches of outer waters on ions that had several, 1 ended over 25 kJ/mol above their middle one, or the lower of two. Such a stray is left out, but wouldn't be noticed in a complex with a ligand, which nearly always has only one. In 189 reactions with no outer waters, ωB97M-V/def2-QZVPPD was 2.9 kJ/mol from the main method on average (4.2% of their free energies' mean size). In 189 reactions with no outer waters, ωB97M-V by Psi4 was 0.9 kJ/mol from the main method on average (1.3% of their free energies' mean size).", "runs": "The runs below include those on rival forms, whose warnings needn't apply to the forms that are used."}, "results": [{"model": "with 12 outer waters", "equation": "[Zn(NH₃)₄]²⁺ + NH₃ ⇌ [Zn(NH₃)₅]²⁺", "known_error": "Against 553 binding constants that were measured, or follow from measured constants, ωB97M-V's values with 12 outer waters were 2.5 powers of ten off on average (50% of their mean size), with a mean error of +1.8. The other methods' average misses were: PBE0-D3(BJ) 3.3, r²SCAN-D4 2.9, CCSD(T) 2.5 (on 131). Between like-charged cases that differ only in the ion or the ligand, the 2741 changes were off by 67% of their measured mean size, and 92% of the 1754 of a power of ten or more had the right sign. Within one oxidation state, the 2708 changes were off by 67% of their measured mean size, and 92% of the 1736 of a power of ten or more had the right sign. The check of ωB97M-V, whose marks were 2 powers of ten, 50% and 85%, was missed. For the 270 with a ligand that we class, like this one, as binding by one donor, the mean error was +0.3, with a standard deviation of 1.9. For the 78 with this case's charges, the mean error was +2.4, with a standard deviation of 1.8. For the 45 with this ion, the mean error was +2.7, with a standard deviation of 2.1. For the 23 with this ligand, the mean error was +1.3, with a standard deviation of 1.1.", "scatter": "Independent searches of one solute's outer waters scatter by about 6 kJ/mol, which here is a standard deviation of about 1.5 in the value.", "log₁₀ K of binding": {"ωB97M-V": 1.2, "PBE0-D3(BJ)": 0.5, "r²SCAN-D4": 1.9, "CCSD(T)": -0.4}, "agreement": "The 4 methods differ in sign, and span 2.3, or 192% of ωB97M-V's value. They share the structures and the model of the water, whose errors aren't in that spread."}, {"model": "with no outer waters", "equation": "[Zn(NH₃)₄]²⁺ + NH₃ ⇌ [Zn(NH₃)₅]²⁺", "known_error": "Against 553 binding constants that were measured, or follow from measured constants, ωB97M-V's values with no outer waters were 9.3 powers of ten off on average (185% of their mean size), with a mean error of +9.3. The other methods' average misses were: PBE0-D3(BJ) 10.0, r²SCAN-D4 10.1, LC-ωPBE-D3(BJ) 10.4, CCSD(T) 9.1 (on 188). Between like-charged cases that differ only in the ion or the ligand, the 2741 changes were off by 121% of their measured mean size, and 93% of the 1754 of a power of ten or more had the right sign. Within one oxidation state, the 2708 changes were off by 120% of their measured mean size, and 93% of the 1736 of a power of ten or more had the right sign. The check of ωB97M-V, whose marks were 2 powers of ten, 50% and 85%, was missed. For the 270 with a ligand that we class, like this one, as binding by one donor, the mean error was +6.9, with a standard deviation of 5.1. For the 78 with this case's charges, the mean error was +4.3, with a standard deviation of 3.5. For the 45 with this ion, the mean error was +8.0, with a standard deviation of 5.3. For the 23 with this ligand, the mean error was +3.0, with a standard deviation of 1.5.", "log₁₀ K of binding": {"ωB97M-V": -1.1, "PBE0-D3(BJ)": -1.1, "r²SCAN-D4": -0.7, "LC-ωPBE-D3(BJ)": -1.9, "CCSD(T)": -2.7}, "agreement": "The 5 methods agree in sign, and span 2.0, or 182% of ωB97M-V's value. They share the structures and the model of the water, whose errors aren't in that spread.", "in_another_continuum": {"ωB97M-V in C-PCM": -0.5}}], "free_energy's_parts_kJ_per_mol": {"ωB97M-V energy in a vacuum": -83.3, "ωB97M-V SMD solvation": 54.2, "B3LYP-D4 nuclear motion, with spin and symmetry": 35.5, "total with no outer waters": 6.4, "ωB97M-V change to the model with outer waters": -13.5, "total with 12 outer waters": -7.1}, "species": [{"species": "[Zn(NH₃)₄]²⁺", "spin": "singlet", "coordination_number": 4, "shape": "tetrahedral", "bonds_to_the_centre": [{"donor": "NH₃", "B3LYP-D4_lengths_Å": [2.051, 2.051, 2.051, 2.051], "ωB97M-V_bond_orders": [0.18, 0.18, 0.18, 0.18]}], "ωB97M-V_charges_e": {"Zn": 1.52, "NH₃, on average": 0.12}, "most_positive_proton": {"on": "N", "ωB97M-V_charge_e": 0.346, "B3LYP-D4_bond_length_Å": 1.024}, "ωB97M-V_levels_eV": {"highest filled": -11.89, "lowest empty": 0.657}, "ωB97M-V_dipole_D": 0.01, "ωB97M-V_SMD_solvation_energy_kJ_per_mol": -841.4, "CCSD_T1_diagnostic": 0.0093, "B3LYP-D4_zero_point_energy_kJ_per_mol": 400.6, "B3LYP-D4_symmetric_stretch_of_the_bonds_to_the_centre_cm⁻¹": 400, "symmetry_number": 12, "searched": {"relaxations by the learned potential": 440, "constitutions ranked by DFT": 8, "forms that DFT began to relax": 8}, "its_clusters_with_outer_waters": [{"hydrogen_bonds_given_to_the_outer_waters": 8, "hydrogen_bonds_taken_from_them": 0, "ωB97M-V_charge_on_them_e": 0.25, "B3LYP-D4_bonds_to_the_centre_Å": {"NH₃": [2.038, 2.04, 2.044, 2.051]}, "ωB97M-V_chemical_potential_less_that_with_no_outer_waters_kJ_per_mol": 16.9}]}, {"species": "NH₃", "spin": "singlet", "most_positive_proton": {"on": "N", "ωB97M-V_charge_e": 0.304, "B3LYP-D4_bond_length_Å": 1.023}, "ωB97M-V_most_negative_donor's_charge_e": -0.91, "ωB97M-V_levels_eV": {"highest filled": -10.225, "lowest empty": 1.528}, "ωB97M-V_dipole_D": 2.06, "ωB97M-V_SMD_solvation_energy_kJ_per_mol": -13.8, "CCSD_T1_diagnostic": 0.0081, "B3LYP-D4_zero_point_energy_kJ_per_mol": 88.7, "symmetry_number": 3, "searched": {"relaxations by the learned potential": 88, "constitutions ranked by DFT": 1, "forms that DFT began to relax": 1}, "its_clusters_with_outer_waters": [{"hydrogen_bonds_given_to_the_outer_waters": 0, "hydrogen_bonds_taken_from_them": 1, "ωB97M-V_charge_on_them_e": -0.11, "ωB97M-V_chemical_potential_less_that_with_no_outer_waters_kJ_per_mol": 13.4}, {"hydrogen_bonds_given_to_the_outer_waters": 0, "hydrogen_bonds_taken_from_them": 1, "ωB97M-V_charge_on_them_e": -0.12, "ωB97M-V_chemical_potential_less_that_with_no_outer_waters_kJ_per_mol": 7.4}, {"hydrogen_bonds_given_to_the_outer_waters": 1, "hydrogen_bonds_taken_from_them": 1, "ωB97M-V_charge_on_them_e": -0.1, "ωB97M-V_chemical_potential_less_that_with_no_outer_waters_kJ_per_mol": 12.0}]}, {"species": "[Zn(NH₃)₅]²⁺", "spin": "singlet", "coordination_number": 5, "shape": "trigonal bipyramidal", "bonds_to_the_centre": [{"donor": "NH₃", "B3LYP-D4_lengths_Å": [2.102, 2.103, 2.103, 2.208, 2.232], "ωB97M-V_bond_orders": [0.16, 0.16, 0.16, 0.13, 0.12]}], "ωB97M-V_charges_e": {"Zn": 1.52, "NH₃, on average": 0.1}, "most_positive_proton": {"on": "N", "ωB97M-V_charge_e": 0.337, "B3LYP-D4_bond_length_Å": 1.024}, "ωB97M-V_levels_eV": {"highest filled": -10.129, "lowest empty": 0.687}, "ωB97M-V_dipole_D": 0.2, "ωB97M-V_SMD_solvation_energy_kJ_per_mol": -801.1, "CCSD_T1_diagnostic": 0.009, "B3LYP-D4_zero_point_energy_kJ_per_mol": 496.4, "B3LYP-D4_symmetric_stretch_of_the_bonds_to_the_centre_cm⁻¹": 368, "symmetry_number": 6, "searched": {"relaxations by the learned potential": 440, "constitutions ranked by DFT": 4, "forms that DFT began to relax": 7}, "other_forms": [{"form": "[Zn(NH₃)₅(H₂O)]²⁺", "spin": "singlet", "shape": "octahedral", "donors": {"NH₃": 5, "H₂O": 1}, "free_energy_above_it_with_no_outer_waters_kJ_per_mol": {"ωB97M-V": 8.4, "PBE0-D3(BJ)": 11.9, "r²SCAN-D4": 7.8, "LC-ωPBE-D3(BJ)": 14.8}}], "B3LYP-D4_harmonic_wavenumbers_cm⁻¹": "24 32 50 59 64 116 122 130 133 136 166 170 211 292 366 367 368 464 467 496 500 531 564 565 608 616 617 1164 1166 1207 1208 1208 1586 1586 1587 1587 1588 1588 1590 1591 1594 1595 3450 3451 3453 3453 3455 3560 3561 3561 3567 3567 3567 3568 3568 3568 3568", "B3LYP-D4_atoms_Å": "Zn 0.000 0.000 0.000; N 1.700 -0.422 1.383; H 2.609 -0.293 0.932; H 1.684 -1.382 1.737; H 1.695 0.189 2.204; N 0.697 -1.542 -1.249; H 0.157 -1.650 -2.111; H 0.673 -2.447 -0.772; H 1.670 -1.389 -1.530; N 0.729 1.958 -0.232; H 0.769 2.451 0.665; H 0.164 2.537 -0.860; H 1.682 1.963 -0.606; N -1.329 -0.440 1.569; H -1.133 0.126 2.399; H -1.249 -1.418 1.862; H -2.312 -0.285 1.332; N -1.684 0.410 -1.369; H -1.367 0.678 -2.304; H -2.279 1.172 -1.033; H -2.292 -0.404 -1.489", "forms_compared_with_outer_waters": {"about": "Each is from its own search, and as DFT left it. Their free energies are by ωB97M-V and the learned potential's vibrations, and are unsure by about 10 kJ/mol. ", "forms": [{"form": "[Zn(NH₃)₅]²⁺", "spin": "singlet", "shape": "trigonal bipyramidal", "donors": {"NH₃": 5}, "free_energy_kJ_per_mol": 0}, {"form": "[Zn(NH₃)₅(H₂O)]²⁺", "spin": "singlet", "shape": "octahedral", "donors": {"NH₃": 5, "H₂O": 1}, "free_energy_kJ_per_mol": 8}]}, "its_clusters_with_outer_waters": [{"hydrogen_bonds_given_to_the_outer_waters": 4, "hydrogen_bonds_taken_from_them": 0, "ωB97M-V_charge_on_them_e": 0.14, "B3LYP-D4_bonds_to_the_centre_Å": {"NH₃": [2.086, 2.092, 2.093, 2.198, 2.258]}, "ωB97M-V_chemical_potential_less_that_with_no_outer_waters_kJ_per_mol": 14.3}], "the_first_cluster's_B3LYP-D4_atoms_Å": "Zn 0.000 0.000 0.000; N 1.370 -0.861 1.489; H 2.353 -0.800 1.219; H 1.147 -1.855 1.607; H 1.290 -0.420 2.407; N 0.345 -1.576 -1.331; H -0.553 -2.000 -1.596; H 0.930 -2.321 -0.949; H 0.793 -1.258 -2.193; N 1.106 1.775 -0.074; H 0.816 2.353 0.725; H 0.960 2.327 -0.921; H 2.113 1.625 0.017; N -1.570 -0.073 1.371; H -1.646 0.803 1.892; H -1.463 -0.810 2.069; H -2.473 -0.228 0.917; N -1.445 0.850 -1.513; H -1.003 1.070 -2.408; H -1.886 1.712 -1.186; H -2.202 0.192 -1.714; O -1.398 -2.761 3.411; H -0.774 -3.143 2.738; H -1.504 -3.455 4.079; O -2.454 -2.673 -1.679; H -3.091 -2.237 -1.055; H -2.981 -2.937 -2.448; O -1.202 -4.758 -0.431; H -1.668 -4.028 -0.912; H -0.699 -5.229 -1.112; O -0.441 -0.577 4.851; H -0.706 -1.349 4.300; H 0.540 -0.497 4.776; O -1.700 1.641 4.104; H -1.817 2.177 4.903; H -1.211 0.819 4.404; O 2.631 2.009 3.162; H 1.736 2.363 2.930; H 3.031 1.766 2.313; O 0.133 2.978 2.540; H 0.054 3.920 2.754; H -0.546 2.524 3.099; O 2.285 -0.164 4.790; H 2.800 -0.896 4.419; H 2.450 0.600 4.182; O -4.096 -1.402 0.060; H -4.114 -1.710 1.006; H -5.024 -1.325 -0.208; O 0.323 -3.735 1.565; H -0.198 -4.123 0.813; H 0.850 -4.467 1.917; O -4.211 0.581 3.534; H -4.742 0.708 4.334; H -3.333 0.978 3.745; O -4.014 -2.050 2.684; H -3.097 -2.337 2.897; H -4.079 -1.135 3.048"}], "run_times": ["a search by a learned potential (OrbMol-v2, with a cheap continuum), with single points by B3LYP-D4 in C-PCM water in PySCF, 2 runs (21 to 23 atoms): 127 to 155 s each on 16 vCPUs (AMD EPYC).", "relaxation of the likeliest forms by B3LYP-D4 in C-PCM water, in PySCF, 4 runs (20 to 24 atoms): 135 to 321 s each on 8 vCPUs (AMD EPYC, Intel Xeon).", "a search by a learned potential (OrbMol-v2, with a cheap continuum), with single points and forces by B3LYP-D4 in C-PCM water in PySCF, 2 runs (23 to 24 atoms): 191 to 205 s each on 16 vCPUs (AMD EPYC).", "a search by a learned potential (OrbMol-v2, with a cheap continuum), with single points by B3LYP-D4 in C-PCM water in PySCF, 2 runs (3 to 4 atoms): 18 to 19 s each on 8 vCPUs (AMD EPYC, Intel Xeon).", "relaxation of the likeliest forms by B3LYP-D4 in C-PCM water, in PySCF, 2 runs (3 to 4 atoms): 17 to 23 s each on 4 vCPUs (AMD EPYC).", "vibrations by B3LYP-D4 in C-PCM water, in PySCF, 2 runs (3 to 4 atoms): 5 to 7 s each on 4 vCPUs (AMD EPYC).", "def2-TZVPD single points in PySCF, in four functionals in SMD water, and in ωB97M-V also in C-PCM and a vacuum, 6 runs (3 to 24 atoms): 11 to 539 s each on 4 vCPUs (AMD EPYC, Intel Xeon).", "vibrations by B3LYP-D4 in C-PCM water, in PySCF, 3 runs (17 to 24 atoms): 147 to 414 s each on 16 vCPUs (AMD EPYC).", "a search for forms with more bound waters by a learned potential (OrbMol-v2, with a cheap continuum), with single points by B3LYP-D4 in C-PCM water in PySCF (23 atoms): 64 s on 8 vCPUs (AMD EPYC).", "a search of outer waters by a learned potential (OrbMol-v2, with a cheap continuum), 7 runs (40 to 60 atoms): 514 to 1,330 s each on 32 vCPUs (AMD EPYC).", "relaxation with outer waters by B3LYP-D4 in C-PCM water, in PySCF, 7 runs (40 to 60 atoms): 252 to 1,217 s each on 16 vCPUs (AMD EPYC, Intel Xeon).", "def2-TZVPD single points in PySCF, in three functionals in SMD water, 4 runs (53 to 60 atoms): 804 to 1,495 s each on 16 vCPUs (AMD EPYC, Intel Xeon).", "vibrations with outer waters by B3LYP-D4 in C-PCM water, in PySCF, 7 runs (40 to 57 atoms): 763 to 2,311 s each on 32 vCPUs (AMD EPYC, Intel Xeon).", "def2-TZVPD single points in PySCF, in three functionals in SMD water, 3 runs (40 atoms): 663 to 699 s each on 8 vCPUs (AMD EPYC)."]}